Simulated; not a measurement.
{"formula": "Ba2Ta2O7", "space_group": "Cmcm", "property": "Seebeck coefficient against doping and temperature", "of": {"carriers": "electrons"}, "method": {"name": "Boltzmann equation at a constant relaxation time, on HSE06's bands with spin–orbit coupling, as our own script fitted them to its levels and r²SCAN's", "program": "Our DFT code and BoltzTraP2 26.3.1", "known_error": "In our only tests with gaps over 1 eV in r²SCAN, on three oxides and TiCoSb, whose gaps reach 2.2 eV, it fell short of all 14 measured coefficients, typically by a third. Our checks add no k-points between the lines that a note describes, so a value can occasionally be off by several times what they show, above all where many bands cross near an edge, as in a supercell."}, "notes": ["Each mass is that of one parabolic band with as many electrons and the same conductivity or Seebeck coefficient.", "While one sign of carrier conducts, the coefficient depends on how the relaxation time changes with energy, and not on its length. The second set of values has scattering in proportion to the density of states, which in doped crystals missed measurements by more, nearly always falling short, and sometimes had the wrong sign.", "Doping only moves the Fermi level in the static crystal's bands, which is crude at 10²¹ per cm³. Phonon drag and polarons are left out, and whether the crystal can be so doped or so heated isn't calculated.", "The remaining notes are on the crystal's structure and ground state.", "In a wide-gap oxide of Ti, V, Nb, Ta, Mo or W, the gap in r²SCAN is typically 0 to 15% below the measured edge of absorption, by our tests."], "caution": "Some of these results are doubtful; see the notes after them.", "structure": {"cell": {"a": 4.042, "b": 27.365, "c": 5.882}, "sites": [["Ba", "4c", 0, 0.2962, 0.25], ["Ba", "4c", 0, 0.5528, 0.25], ["Ta", "4c", 0, 0.1614, 0.25], ["Ta", "4c", 0, 0.9436, 0.25], ["O", "4a", 0, 0, 0], ["O", "4c", 0, 0.45, 0.25], ["O", "4c", 0, 0.6518, 0.25], ["O", "8f", 0, 0.1012, 0.5022], ["O", "8f", 0, 0.2071, 0.022]], "relaxed_in": "r²SCAN", "starting_structure": "a calculated one from the Materials Project"}, "values": {"net_doping_per_cm3": [1e+18, 1e+19, 1e+20, 1e+21], "seebeck_coefficient_microvolt_per_K": {"300 K": [-554, -357, -173, -66], "600 K": [-658, -460, -268, -114], "900 K": [-717, -519, -324, -146]}, "seebeck_coefficient_with_scattering_by_density_of_states_microvolt_per_K": {"300 K": [-499, -303, -129, -37], "600 K": [-600, -403, -213, -90], "900 K": [-670, -472, -280, -132]}, "seebeck_coefficient_by_axis_microvolt_per_K": {"a": {"300 K": [-562, -366, -180, -71], "600 K": [-667, -469, -277, -120], "900 K": [-726, -527, -332, -151]}, "b": {"300 K": [-457, -258, -59, null], "600 K": [-552, -354, null, null], "900 K": [null, null, null, null]}, "c": {"300 K": [-545, -348, -159, -39], "600 K": [-625, -427, -233, -66], "900 K": [-675, -477, -281, -107]}}, "conductivity_over_relaxation_time_1e18_per_ohm_m_s": {"300 K": [0.017, 0.17, 1.6, 13], "600 K": [0.015, 0.15, 1.4, 13], "900 K": [0.014, 0.14, 1.3, 13]}, "conductivity_over_relaxation_time_by_axis_1e18_per_ohm_m_s": {"a": {"300 K": [0.04, 0.39, 3.7, 33], "600 K": [0.036, 0.35, 3.5, 34], "900 K": [0.034, 0.34, 3.4, 34]}, "b": {"300 K": [0.0024, 0.023, 0.12, null], "600 K": [0.00088, 0.0085, null, null], "900 K": [null, null, null, null]}, "c": {"300 K": [0.01, 0.1, 0.92, 5.1], "600 K": [0.0073, 0.073, 0.69, 4.4], "900 K": [0.0057, 0.057, 0.54, 3.9]}}, "fermi_level_above_the_conduction_band_bottom_eV": {"300 K": [-0.1, -0.04, 0.03, 0.18], "600 K": [-0.27, -0.15, -0.02, 0.17], "900 K": [-0.45, -0.27, -0.09, 0.15]}, "conductivity_mass_in_electron_masses": {"300 K": [1.6, 1.6, 1.8, 2.2], "600 K": [1.9, 1.9, 2.0, 2.2], "900 K": [2.1, 2.1, 2.1, 2.2]}, "seebeck_mass_in_electron_masses": {"300 K": [1.6, 1.6, 1.6, 2.3], "600 K": [1.8, 1.8, 1.8, 2.1], "900 K": [1.9, 1.9, 1.9, 2.0]}, "highest_power_factor_over_relaxation_time_1e10_W_per_m_K2_s": {"300 K": 5.6, "600 K": 16, "900 K": 27}, "doping_at_that_power_factor_per_cm3": {"300 K": 1e+21, "600 K": 9e+20, "900 K": 1e+21}, "seebeck_coefficient_at_that_power_factor_microvolt_per_K": {"300 K": -66, "600 K": -118, "900 K": -149}, "with_a_coefficient_of_at_least_100_microvolt_per_K": {"highest_power_factor_over_relaxation_time_1e10_W_per_m_K2_s": {"300 K": 4.8}, "doping_at_that_power_factor_per_cm3": {"300 K": 1e+20}, "seebeck_coefficient_at_that_power_factor_microvolt_per_K": {"300 K": -146}}, "gap_of_these_bands_eV": 4.35}, "ground_state": {"method": "r²SCAN", "program": "our DFT code", "energy_above_hull_meV_per_atom": 14, "magnetic_order": "none"}, "notes_on_the_results": {"notes": ["The bands are r²SCAN's, corrected by a fit to HSE06's own levels at 48 k-points. Near the edges the fit misses a point that is left out of it by about 8 meV, on average.", "The bands have a gap of 4.35 eV, against a gap of 3.38 eV in r²SCAN with spin–orbit coupling.", "The sums count the calculated bands' states within 1.2 eV of the band edges, with BoltzTraP2's limit on the Fermi function's argument (fd._FD_XMAX) set to 60. For the second set, our script finds the mean squared velocity at each energy in bins of 0.005 meV, on up to eight randomly shifted k-meshes.", "BoltzTraP2 interpolated the bands from 266 k-points that symmetry leaves distinct, and misses further points near the edges by about 3 meV. The crystal's lattice planes lie up to 13.7 Å apart, so each k-point near a band edge was put on a line of 12 across the zone, at right angles to those planes. As a check, the sums were repeated with lines of half as many, and with a Fourier series that is smoother from one line to the next, each time with other random shifts. That changes the given tables of Seebeck coefficients and conductivities by 1% or less, with a coefficient's size taken as at least 86 μV/K and at most 500. The values along an axis are null wherever it conducts under 2% as well as the best, since the fit's errors of a few meV can exceed the bands' own dispersion along it.", "The values without an axis are for grains of all orientations side by side. It can conduct under 5% as well along b as it does at best, so the coefficient there is of little use.", "The highest power factor is sought among the dopings of 10¹⁷ to 10²¹ per cm³ that give the coefficient the carriers' own sign, and leave the Fermi level within 0.5 eV of the gap. At 300 K it is still rising at one of those limits. At 300 K its coefficient is under 100 μV/K in size, so the carriers' own conduction of heat would leave a poor thermoelectric.", "The remaining notes are on the crystal's structure and ground state.", "Only estimates put some other structures of this formula higher, so one may still be lower. They rest partly on a stored DFT result in VASP's r²SCAN, shifted by a fit to the scale of our DFT code's r²SCAN, and partly on a structure that a learned potential relaxed, and DFT didn't."]}, "run_times": {"this_property": ["Our DFT code, r²SCAN+SOC single point with band energies, 8 runs (22 atoms, 40 k-points): from 20 s (bands at 6 k-points) to 3.1 min (bands at 58 k-points) on 16 vCPUs, summing to 8.7 min.", "Gaussian-process model of a hybrid's correction to the bands, 4 runs: 1 to 2 s each on 4 vCPUs (Intel Xeon), summing to 6 s.", "Our DFT code, HSE06+SOC single point with band energies, 4 runs (22 atoms, 15 k-points, light settings): from 1.8 min to 2.5 min (both of those: bands at 12 k-points) on 32 vCPUs (AMD EPYC), summing to 8.0 min.", "BoltzTraP2, band interpolation and Boltzmann transport, 3 runs (22 atoms, 18 bands): from 17 s (266 irreducible k-points) to 21 s (140 irreducible k-points) on 4 vCPUs (AMD EPYC), summing to 56 s.", "Together these used 6.7 vCPU-hours."]}}